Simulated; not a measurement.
{"formula": "TmNbO4", "space_group": "C2/c", "property": "elastic stiffness", "method": {"name": "r²SCAN, from the stresses under strains of about 1% with the atoms relaxed, at 0 K", "program": "our DFT code", "known_error": "In our tests of r²SCAN on semiconductors and insulators without moments, the bulk modulus was typically 6% from the measured one (167 crystals), and the shear modulus 4%, mostly too high (57)."}, "notes": ["The constants are the independent ones, in Voigt's notation, with x along a and y in the plane of a and b.", "The first three moduli are a polycrystal's, as Hill's means of Reuss's and Voigt's bounds, and they give the sound speeds and the Debye temperature. The hydrostatic bulk modulus is a single crystal's, in the limit of zero pressure. The minimum conductivity is Cahill's estimate of what vibrations alone would carry in the same solid fully disordered, at high temperature, and isn't the crystal's.", "An elastically stable crystal can still have unstable vibrations.", "With 4f held in the core, any softening from those electrons' order or their response to a strain is left out. In our tests on 19 such crystals of trivalent lanthanides, eight of them elements, the bulk modulus was typically 4% from the measured one.", "The remaining notes are on the crystal's structure and ground state.", "Tm is calculated as trivalent, with its 4f electrons held in the core, so their moment and levels are left out. Its PAW file is pslibrary's, regenerated with an added f projector that was set by agreement with VASP.", "Tm's empty 4f level may really lie below the conduction band, and narrow the gap.", "The gap in r²SCAN is usually too narrow, unless a real 4f level lies inside it."], "structure": {"cell": {"a": 7.015, "b": 10.822, "c": 5.054, "beta": 132.14}, "sites": [["Tm", "4e", 0, 0.1281, 0.25], ["Nb", "4e", 0, 0.6097, 0.25], ["O", "8f", 0.1649, 0.2879, 0.663], ["O", "8f", 0.2499, 0.0322, 0.7934]], "relaxed_in": "r²SCAN", "starting_structure": "a calculated one from the Materials Project"}, "values": {"bulk_modulus_GPa": 164, "shear_modulus_GPa": 66.9, "young_modulus_GPa": 177, "poisson_ratio": 0.32, "elastically_stable": true, "elastic_constants_GPa": {"C11": 255, "C12": 86.2, "C13": 174, "C22": 253, "C23": 88.4, "C33": 288, "C44": 55.3, "C55": 96.7, "C66": 59.5, "C15": 24.7, "C25": -5.2, "C35": -27.4, "C46": -1.7}, "density_g_per_cm3": 7.61, "hydrostatic_bulk_modulus_GPa": 161, "bulk_modulus_bounds_GPa": [161, 166], "shear_modulus_bounds_GPa": [61.6, 72.2], "universal_anisotropy_index": 0.89, "bulk_over_shear_modulus": 2.45, "young_moduli_along_x_y_z_GPa": [128, 219, 147], "linear_compressibilities_along_x_y_z_per_TPa": [2.02, 2.77, 1.4], "longitudinal_sound_speed_km_per_s": 5.77, "transverse_sound_speed_km_per_s": 2.97, "mean_sound_speed_km_per_s": 3.32, "debye_temperature_K": 434, "minimum_lattice_thermal_conductivity_W_per_m_K": 1.3}, "ground_state": {"method": "r²SCAN", "program": "our DFT code", "energy_above_hull_meV_per_atom": 0, "magnetic_order_without_4f_moments": "none"}, "run_times": {"this_property": ["Our DFT code, r²SCAN relaxation in a fixed cell for the elastic constants, 9 runs (12 atoms, 128 k-points): from 11 s (5 steps) to 22 s (6 steps) on 16 vCPUs (AMD EPYC), summing to 2.4 min."]}}